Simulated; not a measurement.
{"formula": "Ca2YWO6", "space_group": "C2/m", "property": "magnetic ground state among collinear orders", "method": {"name": "r²SCAN+U (U = 3 eV on W)", "program": "dft", "known_error": "On oxides and halides with a U in our tests, it told rightly whether a magnet has a net moment or is an antiferromagnet in 158 of 184, missed measured ordered moments by 0.3 μB on average, and gave an order to 10 of 11 that really have none. Its competing phases and elements may have used any of our builds. Put on one zero, their energies agreed within 0.13 meV per atom in nine of ten, but about one magnetic run in fifty ended in another state."}, "notes": ["The moments are spins alone, and a site's is that within a sphere whose radius is about 0.4 of its atom's shortest bond. That holds only a third to three quarters of a 4d or 5d ion's spin.", "The values with spin–orbit coupling rest on a further run, with no atom moved and the spins started along c. All the others leave it out.", "The gap in r²SCAN+U may be too narrow, but a U on Mo or W can also open a gap in a crystal that is really a metal.", "The magnetic orders were compared without spin–orbit coupling, which is strong on W, and can change which is lowest.", "A U can give moments to a compound with one d electron that really has none, as it does the metal SrVO₃, and VO₂, whose ions really pair."], "caution": "Some of these results are doubtful; see the notes after them.", "structure": {"cell": {"a": 9.744, "b": 5.799, "c": 5.704, "beta": 124.89}, "sites": [["Ca", "4i", 0.2479, 0, 0.7145], ["Y", "2a", 0, 0, 0], ["W", "2d", 0, 0.5, 0.5], ["O", "4i", 0.2755, 0, 0.1556], ["O", "8j", 0.0689, 0.2596, 0.3327]], "relaxed_in": "r²SCAN+U (U = 3 eV on W)", "starting_structure": "a calculated one from the Alexandria database"}, "values": {"magnetic_order": "antiferromagnetic", "kind_of_order_is_decided_in_this_method": true, "net_moment_μB_per_formula_unit": 0.0, "site_moments_μB": {"W": [0.43, -0.43]}, "with_spin_orbit": {"sizes_of_spin_moments_μB": {"W": 0.42}}, "without_it_on_the_same_k_points": {"sizes_of_spin_moments_μB": {"W": 0.43}}, "list_of_orders": [{"order": "the ground state's order (spins opposed in half of the W–W pairs at 5.67 Å, all at 5.70 Å and half at 5.73 Å)", "energy_meV_per_magnetic_atom": -10.1}, {"order": "spins opposed in half of the W–W pairs at 5.67 Å, none at 5.70 Å and half at 5.73 Å", "energy_meV_per_magnetic_atom": -8.1}, {"order": "spins opposed in none of the W–W pairs at 5.67 Å, all at 5.70 Å and all at 5.73 Å", "energy_meV_per_magnetic_atom": -3.4}, {"order": "spins opposed in all of the W–W pairs at 5.67 Å, all at 5.70 Å and none at 5.73 Å", "energy_meV_per_magnetic_atom": -2.5}, {"order": "parallel spins", "energy_meV_per_magnetic_atom": 0}]}, "ground_state": {"method": "r²SCAN+U", "program": "dft", "energy_above_hull_meV_per_atom": 83}, "notes_on_the_results": {"notes": ["By their coarse meshes of k-points, the list's energies can be several meV off.", "The lowest calculated mixture of competing phases rests on the fitted energy of W, with which that metal's compounds are usually off by 0.1 eV for each of its atoms, and seldom by over 0.3. Alloys and other metal-rich compounds of W are left out in r²SCAN+U, and one of them might lower the mixture.", "Spins are opposed in half of the W–W pairs at 5.67 Å and in all at 5.70 Å. The spins form alternating (1 1 −1) layers, 4.1 Å apart.", "This is the lowest state found from seven collinear starts. The list's distances and energies, per W, are from rougher runs with fewer k-points, on the structure relaxed from parallel spins. With the full k-points, and relaxed only where that promised a gain, this state lies 10.1 meV per W below parallel spins. Relaxing this order promised next to no gain, so its structure is the one to which the parallel start relaxed. The list leaves out further states, from +0.8 up.", "The electrons with a U may settle in several states, and this is the lowest that a search found in this cell."]}}